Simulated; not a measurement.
{"reaction": "AlBr3(thf) → AlBr3 + THF", "what": "Loss of thf from tribromo(tetrahydrofuran)aluminium as a neutral molecule, in the gas", "ligands": {"thf": "tetrahydrofuran"}, "about": "Each species is calculated as one uncharged molecule in vacuum, in its lowest form found, whatever its form in a real solid, liquid or vapour. Molecules are chosen to fill series, and some have never been made.", "series": ["Loss of thf from MBr3(thf) as a neutral molecule, in the gas", "Loss of L from AlBr3L as a neutral molecule, in the gas", "Loss of thf from Al(thf)Z3 as a neutral molecule, in the gas"], "method": {"program": "The DFT code, in Gaussian basis sets, with all electrons and scalar relativity (X2C).", "structures": "Shapes, conformers and spins were searched with the learned potential OrbMol-v2. The lowest few of each spin were then relaxed in PBE0-D3(BJ), which also gave the harmonic vibrations. That used x2c-TZVPPall on C and H, and the energies' basis on other atoms.", "energies": "Single points on those structures, each with a search for lower electronic states, in x2c-TZVPPall (quadruple zeta from K on) with added diffuse functions, and with no counterpoise correction. Open shells are unrestricted, and so is a singlet where that lowers it. Each species has the spin that is lowest in ωB97M-V, which is the main method. ωB97M(2) is a double hybrid.", "CCSD(T)": "On restricted Hartree–Fock orbitals, in x2c-TZVPPall, plus MP2's change on going to x2c-QZVPPall with added diffuse functions. Hf to Hg instead have cc-pwCVTZ-PP and cc-pwCVQZ-PP, with core potentials. The valence is correlated, with any shells just under it, and the rest is frozen. It isn't extrapolated to a complete basis.", "thermal_terms": "An ideal gas at 1 bar, of rigid rotors with PBE0-D3(BJ)'s unscaled harmonic vibrations. The entropy of modes under about 100 cm⁻¹ is damped by Grimme's formula. Only one conformer counts, so entropies and free energies of floppy molecules are rough. All the methods share these terms, and the spin–orbit shift.", "charges_and_bond_orders": "Intrinsic charges and spin populations come from the DFT code's own form of intrinsic atomic orbitals, and bond orders are Wiberg–Mayer indices in similar orbitals.", "spin_orbit_coupling": "Only degenerate radicals' first-order lowering is counted, from their PBE0 orbitals, or for a free atom from the DFT code's built-in PBE atom."}, "check_against_measurements": "On 25 measured binding enthalpies of neutral ligands (mostly CO on transition metals, and amines and ethers on group 13), ωB97M-V is off by a mean of 13 kJ/mol (12%), and misses the marks that were set beforehand. Its changes between like molecules are 52% off, and 23 of the 27 clear ones have the right sign. The other methods' mean errors are PBE0-D3(BJ) 14% (a miss), r²SCAN-D4 17% (a miss), ωB97M(2) 27% (a miss), CCSD(T) 9.9% on 18. CCSD(T)'s leaves out 2 cases with a free Cu atom or opposed spins, withheld by a rule made after this check showed that such values can be far off.", "check_of_the_search": "Of 139 random reactions that were searched again, with 2.5 times the effort and other random starts, 0 of 263 species and 2 of 32 saddles came out over 4 kJ/mol lower. The largest fall in a barrier was 41 kJ/mol (13%). The reaction enthalpies moved by a mean of 0.1 kJ/mol (0.04%). That leaves out 1 whose repeat hadn't ended.", "products_less_reactants": {"enthalpy_at_298_K_kJ_per_mol": {"ωB97M-V": 151.0, "PBE0-D3(BJ)": 144.5, "r²SCAN-D4": 146.1, "ωB97M(2)": 150.6, "CCSD(T)": 153.2}, "agreement": "The 5 values agree on its sign. They span 9 kJ/mol, or 6% of ωB97M-V's.", "its_parts_kJ_per_mol": {"ωB97M-V electronic energy": 159.0, "spin–orbit shift": 0.0, "PBE0-D3(BJ) zero-point energy": -7.4, "heating to 298 K": -0.5}, "PBE0-D3(BJ)_entropy_at_298_K_J_per_mol_K": 166, "ωB97M-V_Gibbs_energy_at_1_bar_kJ_per_mol": {"298 K": 101, "500 K": 66, "700 K": 31}, "D3(BJ)_dispersion's_part_of_PBE0's_value_kJ_per_mol": 21.3}, "the_broken_bond_in_PBE0-D3(BJ)": {"ligand": "thf", "distances_Å": {"Al–O": 1.889}, "bond_order": 0.38, "relaxed_force_constant_N_per_m": 155, "ligand's_intrinsic_charge_e": 0.25, "ligand's_Bader_charge_e": 0.0, "electronic_energy_to_part_the_unrelaxed_fragments_kJ_per_mol": 191, "their_relaxation_afterwards_kJ_per_mol": {"the rest": -32, "the ligand": -7}}, "ceilings_on_the_rate": {"method": "A rough ceiling, as no path was searched: the equilibrium constant, times the rate at which the two products would rejoin if every collision of hard spheres 5 Å across did so, and at most kT/h. A barrier to rejoining, a change of spin or the need to line up makes the real rate lower, perhaps by powers of ten. It's the forward rate alone, in the high-pressure limit, so a small molecule at a reactor's pressure can be far slower, and a surface far faster. The rates aren't checked against measurements, and an error of 10 kJ/mol changes one 8-fold at 300 °C. The methods share their entropies, whose error can be tenfold too, and isn't in the spread.", "200 °C": {"log10_of_the_rate_per_s": {"ωB97M-V": 1.9, "PBE0-D3(BJ)": 2.6, "r²SCAN-D4": 2.5, "ωB97M(2)": 2.0, "CCSD(T)": 1.7}, "spread_across_methods_in_powers_of_ten": 1.0, "in_ωB97M-V": {"set_by": "the products' parting", "ΔH_kJ_per_mol": 148, "log10_of_the_prefactor_of_exp(−ΔH/RT)_per_s": 18.3}}, "300 °C": {"log10_of_the_rate_per_s": {"ωB97M-V": 4.8, "PBE0-D3(BJ)": 5.4, "r²SCAN-D4": 5.3, "ωB97M(2)": 4.9, "CCSD(T)": 4.6}, "spread_across_methods_in_powers_of_ten": 0.8, "in_ωB97M-V": {"set_by": "the products' parting", "ΔH_kJ_per_mol": 147, "log10_of_the_prefactor_of_exp(−ΔH/RT)_per_s": 18.2}}, "400 °C": {"log10_of_the_rate_per_s": {"ωB97M-V": 6.9, "PBE0-D3(BJ)": 7.4, "r²SCAN-D4": 7.2, "ωB97M(2)": 6.9, "CCSD(T)": 6.7}, "spread_across_methods_in_powers_of_ten": 0.7, "in_ωB97M-V": {"set_by": "the products' parting", "ΔH_kJ_per_mol": 145, "log10_of_the_prefactor_of_exp(−ΔH/RT)_per_s": 18.1}}}, "species": [{"species": "AlBr3(thf)", "name": "tribromo(tetrahydrofuran)aluminium", "formula": "C4H8AlBr3O", "spin": "singlet", "starts_relaxed": {"by the learned potential": 32, "by DFT, until clearly higher": 3}, "in_PBE0-D3(BJ)": {"bonds_to_the_centre": [{"ligand": "Br", "count": 1, "distances_Å": {"Al–Br": 2.282}, "bond_order": 0.88, "relaxed_force_constant_N_per_m": 180, "ligand's_intrinsic_charge_e": -0.37}, {"ligand": "Br", "count": 2, "distances_Å": {"Al–Br": 2.267}, "bond_order": 0.91, "relaxed_force_constant_N_per_m": 193, "ligand's_intrinsic_charge_e": -0.35}, {"ligand": "thf", "count": 1, "distances_Å": {"Al–O": 1.889}, "bond_order": 0.38, "relaxed_force_constant_N_per_m": 155, "ligand's_intrinsic_charge_e": 0.25}], "angles_degrees": {"Br–Al–Br": [115, 117], "Br–Al–O": [101, 103]}, "centre's_charge_e": {"intrinsic": 0.82, "Bader": 2.39}, "dipole_moment_D": 7.37, "highest_filled_level_eV": -7.73, "orbital_gap_eV": 7.08, "zero_point_energy_kJ_per_mol": 324.3, "entropy_at_298_K_J_per_mol_K": 476, "strongest_harmonic_infrared_bands_[cm⁻¹,km/mol]": [[386, 64], [452, 135], [474, 124], [889, 134], [1042, 71]], "atoms_Å": "Al 0.000 0.000 0.000; Br 1.479 1.374 -1.065; Br -1.793 -0.629 -1.237; Br -0.386 0.514 2.174; C 2.449 -3.241 -0.730; C 3.258 -2.285 0.137; C 2.194 -1.627 0.982; O 1.016 -1.588 0.115; C 1.228 -2.419 -1.069; H 2.978 -3.558 -1.628; H 2.168 -4.131 -0.165; H 4.006 -2.786 0.749; H 3.759 -1.538 -0.482; H 1.917 -2.212 1.859; H 2.423 -0.606 1.279; H 1.399 -1.751 -1.915; H 0.314 -2.986 -1.227"}}, {"species": "AlBr3", "name": "aluminium tribromide", "formula": "AlBr3", "spin": "singlet", "starts_relaxed": {"by the learned potential": 16, "by DFT, until clearly higher": 3}, "in_PBE0-D3(BJ)": {"bonds_to_the_centre": [{"ligand": "Br", "count": 3, "distances_Å": {"Al–Br": 2.225}, "bond_order": 1.03, "relaxed_force_constant_N_per_m": 229, "ligand's_intrinsic_charge_e": -0.27}], "angles_degrees": {"Br–Al–Br": [120]}, "centre's_charge_e": {"intrinsic": 0.82, "Bader": 2.31}, "dipole_moment_D": 0.0, "highest_filled_level_eV": -8.61, "orbital_gap_eV": 6.89, "zero_point_energy_kJ_per_mol": 9.5, "entropy_at_298_K_J_per_mol_K": 345, "strongest_harmonic_infrared_bands_[cm⁻¹,km/mol]": [[170, 15], [507, 283]], "atoms_Å": "Al 0.000 0.000 0.000; Br 0.593 -1.362 -1.656; Br -0.031 2.201 -0.326; Br -0.561 -0.838 1.983"}}, {"species": "THF", "name": "tetrahydrofuran", "formula": "C4H8O", "smiles": "C1CCOC1", "spin": "singlet"}], "run_times": ["search over shapes, conformers and spins, with the learned potential OrbMol-v2, 3 runs (4 to 17 atoms): 16 to 56 s each on 4 vCPUs (AMD EPYC, Intel Xeon).", "PBE0-D3(BJ) relaxations and vibrations, in the DFT code (17 atoms): 537 s on 8 vCPUs (AMD EPYC).", "single points in four functionals, with PBE0's charges and bond orders, in the DFT code (17 atoms): 152 s on 8 vCPUs (AMD EPYC).", "PBE0-D3(BJ) relaxations and vibrations, in the DFT code, 2 runs (4 to 13 atoms): 22 to 179 s each on 4 vCPUs (AMD EPYC).", "single points in four functionals, with PBE0's charges and bond orders, in the DFT code, 2 runs (4 to 13 atoms): 35 to 46 s each on 4 vCPUs (AMD EPYC).", "CCSD(T) in a triple-zeta basis, and MP2 in a quadruple-zeta one, in the DFT code (17 atoms): 22 s on one H200.", "CCSD(T) in a triple-zeta basis, and MP2 in a quadruple-zeta one, in the DFT code (4 atoms): 26 s on 8 vCPUs (AMD EPYC).", "CCSD(T) in a triple-zeta basis, and MP2 in a quadruple-zeta one, in the DFT code (13 atoms): 18 s on 16 vCPUs (AMD EPYC).", "PBE0-D3(BJ) single points of the two unrelaxed fragments, in the DFT code (4 atoms): 9 s on 8 vCPUs (AMD EPYC)."]}